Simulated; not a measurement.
{"formula": "Fe2CoIr3", "space_group": "Cmmm", "property": "Bader charges", "method": {"name": "r²SCAN, with Bader's analysis of the density", "program": "our DFT code", "known_error": "In our tests on over 100 crystals, our DFT code's and VASP's mean charges of an element differed by 0.01 e in the median, and by about 0.3 e at most, in perchlorates, where our DFT code's match a calculation with all the electrons."}, "notes": ["A Bader charge is not an oxidation state: in a salt it's usually smaller, and in an alloy it also counts how the atoms share the space.", "Our own script averages the atoms' charges, and gives any maximum of the density on a bond between two like atoms of a non-metal or metalloid to those atoms.", "Electrons between the atoms, as in an electride, count as an atom's unless the density has a maximum there.", "The values leave out spin–orbit coupling.", "The remaining notes are on the crystal's structure and ground state.", "r²SCAN puts the magnetic metals Cr, Fe and Co too low in energy beside many of their compounds, so one that has been made can seem unstable, most of all where that element is among its competing phases.", "r²SCAN can give a metal moments that are too large, or that the real one lacks, and can choose the wrong order."], "caution": "The crystal's structure or ground state is in some doubt; see the notes after the results.", "structure": {"cell": {"a": 4.228, "b": 12.681, "c": 5.915}, "sites": [["Fe", "2a", 0, 0, 0], ["Fe", "2d", 0, 0, 0.5], ["Fe", "4i", 0, 0.3335, 0], ["Co", "4j", 0, 0.3331, 0.5], ["Ir", "4l", 0, 0.5, 0.2506], ["Ir", "8n", 0, 0.167, 0.2513]], "relaxed_in": "r²SCAN", "starting_structure": "a calculated one from the Alexandria database"}, "values": {"mean_charges_e": {"Fe": 0.85, "Co": 0.58, "Ir": -0.76}, "mean_basin_volumes_Å3": {"Fe": 9.1, "Co": 9.4, "Ir": 17.3}}, "ground_state": {"method": "r²SCAN", "program": "our DFT code", "energy_above_hull_meV_per_atom": 79, "magnetic_order": "antiferromagnetic"}, "notes_on_the_results": {"notes": ["The remaining notes are on the crystal's structure and ground state.", "The crystal's relaxation moved far from the starting structure."]}, "run_times": {"this_property": ["Our DFT code, r²SCAN single point with Bader charges (24 atoms, 270 k-points, spin-polarised): 37 s on 16 vCPUs (Intel Xeon)."]}}